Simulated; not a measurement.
{"material": "amorphous Sn₅₀Si₃₀Ge₂₀ oxide", "nominal_atomic_percent": {"Ge": 6.67, "O": 66.67, "Si": 10.0, "Sn": 16.67}, "how_its_cells_were_made": "The learned potential PET-MAD-S 1.6 cooled 6 melts of about 100 atoms (starting temperature 3600 to 4100 K) at 80 to 90 K/ps, with its pressure corrected to DFT's, to 45% of their starting temperature, and then to 300 K in a few ps. VASP, in r²SCAN+rVV10 without spin, then relaxed each glass's atoms and volume at 0 K. Springs kept the hot anions from pairing. So fast a quench leaves more disorder than a real glass has, and the composition may really crystallise or unmix.", "cell": "Number 4 of 6. One cell's values scatter about the glass's.", "atoms_in_the_cell": {"Ge": 7, "O": 66, "Si": 10, "Sn": 16}, "structure": {"method": "A learned potential's quench, last relaxed in r²SCAN+rVV10 by our DFT code.", "cubic_cell_side_angstrom": 10.976, "positions_angstrom": {"Ge": [[6.74, 0.06, 3.51], [6.42, 2.48, 2.06], [0.91, 3.41, 2.25], [2.73, 1.41, 1.03], [3.37, 5.34, 7.13], [2.25, 2.1, 4.88], [3.49, 6.46, 0.96]], "O": [[2.77, 6.65, 8.11], [3.99, 9.52, 1.37], [0.73, 2.23, 10.04], [3.17, 3.97, 8.44], [7.6, 6.64, 1.94], [5.08, 5.35, 7.53], [4.88, 4.04, 4.52], [10.41, 3.74, 3.03], [3.24, 2.61, 10.89], [2.13, 0.07, 10.88], [5.38, 10.25, 4.33], [7.5, 3.65, 2.99], [10.62, 2.96, 7.57], [5.67, 2.27, 6.55], [4.99, 8.47, 6.95], [1.37, 4.55, 1.03], [6.71, 5.36, 10.19], [8.91, 4.44, 0.55], [6.2, 1.76, 3.81], [2.53, 3.3, 3.47], [3.51, 5.45, 2.63], [5.32, 2.7, 9.18], [0.84, 8.3, 8.73], [0.56, 4.95, 9.08], [2.43, 1.02, 8.35], [9.97, 7.93, 5.45], [3.58, 5.26, 10.64], [8.17, 2.08, 5.98], [10.15, 5.49, 6.87], [4.92, 3.41, 1.95], [8.32, 10.87, 4.09], [0.53, 2.12, 4.75], [1.6, 9.97, 2.65], [5.02, 0.11, 7.76], [2.91, 2.93, 6.23], [7.48, 8.06, 5.13], [5.15, 7.01, 1.04], [7.49, 1.26, 9.1], [7.32, 4.91, 5.91], [6.67, 0.51, 1.81], [9.18, 6.03, 4.16], [0.77, 6.86, 4.14], [0.22, 10.82, 9.16], [2.96, 0.54, 4.92], [7.55, 7.01, 7.72], [5.81, 9.03, 9.4], [10.27, 6.56, 2.04], [7.76, 9.12, 0.1], [6.44, 8.92, 2.32], [5.34, 0.49, 10.54], [8.8, 6.84, 10.37], [3.52, 8.55, 4.48], [9.33, 9.17, 8.73], [2.35, 7.4, 1.95], [10.86, 8.95, 0.1], [2.93, 5.68, 5.52], [3.85, 1.0, 2.27], [1.17, 1.76, 1.82], [3.27, 9.28, 8.65], [9.63, 8.67, 3.05], [8.9, 4.49, 8.94], [5.46, 6.89, 3.71], [10.22, 10.84, 6.27], [2.63, 7.73, 10.56], [7.44, 10.07, 6.81], [6.85, 2.61, 0.35]], "Si": [[4.79, 9.5, 8.15], [6.17, 7.3, 2.31], [6.31, 1.71, 10.11], [10.75, 9.3, 9.41], [1.38, 0.87, 9.54], [2.39, 7.94, 8.93], [10.31, 4.48, 8.1], [4.06, 4.0, 3.18], [10.24, 7.28, 3.77], [8.34, 5.22, 10.26]], "Sn": [[8.96, 4.98, 2.42], [5.54, 8.35, 5.1], [8.56, 6.41, 6.11], [9.15, 8.0, 1.18], [10.16, 1.78, 6.11], [7.71, 8.21, 9.19], [5.85, 9.87, 0.6], [2.65, 6.85, 3.94], [5.09, 4.69, 9.39], [1.82, 3.9, 10.15], [1.92, 9.15, 0.91], [3.42, 10.33, 3.38], [6.68, 3.36, 5.05], [3.95, 2.0, 7.65], [6.99, 0.92, 7.24], [8.9, 9.59, 5.48]]}}, "density": {"method": "The volume that VASP's r²SCAN+rVV10 gave after the learned potential's quench.", "known_error": "It was 4% from the measured density (root mean square) in 45 oxide glasses and dense films.", "g_per_cm3": 4.7}, "thermal_conductivity": {"method": "Calculated by the harmonic theory of Allen and Feldman, in r²SCAN+rVV10 without spin, by our plane-wave PAW DFT code. That relaxed the cell's atoms again at its volume, to 0.003 eV/Å, and found its force constants by perturbation theory, at 500 eV and Γ. They were interpolated to 4×4×4 wavevectors, with the long-ranged forces of the Born charges. A mode's diffusivity sums its couplings to the others by the heat flux, and we gave that sum's delta function a Gaussian's standard deviation of 1.2 meV, which is four spacings of the lower half of the modes. The modes have Bose–Einstein statistics, and the structure is frozen at every temperature. Anharmonicity, the long free paths of sound waves, any electrons' heat and a film's interfaces are left out.", "known_error": "It usually reads low, and it failed its check on films. For about 55 bulk oxide glasses at room temperature, it gave a median 0.8 of the measured value, and 0.65 to 1.1 for eight in ten. About a quarter of those were measured as diffusivities, which we multiplied by our own heat capacities. For 19 oxide and nitride films the median was 0.8 too, but that range was 0.5 to 1.6, and it predicted the changes between one laboratory's films no better than assuming none. In–Zn and In–Ga–Zn oxides read 0.45 to 0.75, and no oxide of Hf or Zr could be checked. Other temperatures are nearly unchecked, and the cold values can be much lower still, as Si₃N₄'s was at 100 K.", "at_300_k_w_per_m_k": 0.594, "along_x_y_and_z_at_300_k_w_per_m_k": [0.572, 0.62, 0.589], "by_temperature_w_per_m_k": {"100 K": 0.364, "150 K": 0.462, "200 K": 0.523, "250 K": 0.564, "300 K": 0.594, "400 K": 0.632, "500 K": 0.654, "600 K": 0.668}}, "dielectric_response": {"method": "Perturbation theory in r²SCAN+rVV10 by our DFT code, on a shifted 2×2×2 mesh, with the ions' part from the harmonic modes at Γ. One soft mode can dominate that part in a cell.", "known_error": "These weren't themselves checked against measurements. In 356 oxide cells both constants were a median 2% above those of a method in VASP, whose static constant erred by about 25% against measured oxides. That one was 1.6 to 1.8 times too high for five of nine films with much La or Zr, and only 0.4 to 0.6 of the four highest measured constants, those of Nb₂O₅, SrTa₂O₆, LaLuO₃ and a bismuth borate.", "electronic_dielectric_constant": 3.28, "static_dielectric_constant": 9.9, "mean_born_charges_e": {"Ge": 3.46, "O": -1.83, "Si": 3.39, "Sn": 3.93}}, "run_times": ["r²SCAN+rVV10 relaxation, perturbation theory with a field and Allen–Feldman sums in our DFT code (99 atoms): 620 s on 16 vCPUs (AMD EPYC)."]}